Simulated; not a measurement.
{"formula": "Cs3TeO4Cl", "space_group": "P-43m", "property": "refractive index and optical absorption", "method": {"name": "r²SCAN+rVV10 by independent particles, moved to HSE06's gap, without excitons, local fields, phonons or spin–orbit coupling", "program": "dft", "known_error": "In our tests on 54 crystals with direct gaps over 1.2 eV, it missed the refractive index measured below the gap by 3% on average, while Abbe numbers were about a quarter too high, and absorption near the edge was often only half the measured."}, "notes": ["If p, d or f levels of Te form a band edge, spin–orbit coupling mixes them, which can brighten a weak or forbidden transition, though not one that parity forbids.", "The remaining notes are on the crystal's structure and ground state.", "The gap in r²SCAN+rVV10 is typically 20 to 30% too narrow, by our tests."], "values": {"refractive_index_at_long_wavelengths": 1.61, "electronic_permittivity": 2.59, "refractive_index_at_589_nm": 1.63, "abbe_number": 41, "onset_of_direct_absorption_at_1_per_μm_eV": 5.23, "onset_above_band_gap_eV": 0.32, "onset_of_direct_absorption_at_10_per_μm_eV": 5.65, "direct_absorption_at_589_nm_per_μm": 0, "efficiency_of_an_ideal_solar_cell_0.5_μm_thick_by_direct_absorption_percent": 0.0}, "structure": {"cell": {"a": 6.419}, "sites": [["Cs", "3c", 0, 0.5, 0.5], ["Te", "1a", 0, 0, 0], ["Cl", "1b", 0.5, 0.5, 0.5], ["O", "4e", 0.1647, 0.1647, 0.1647]], "relaxed_in": "r²SCAN+rVV10", "starting_structure": "a calculated one, made by putting other elements into a structure from the Materials Project or the Crystallography Open Database and relaxing it with the learned potential PET-OMat"}, "ground_state": {"method": "r²SCAN+rVV10", "program": "dft", "energy_above_hull_meV_per_atom": 78, "magnetic_order": "none"}, "notes_on_the_results": {"notes": ["Every transition is moved up by 1.22 eV, which makes the least direct gap 4.92 eV, as in HSE06. That is also its band gap, to within 0.02 eV.", "The transition across r²SCAN+rVV10's least direct gap, at Γ, is forbidden or nearly so: its Kane energy 2|p|²/m is under 0.01 eV. The first transition at that point whose mean Kane energy is 1 eV or more lies 0.65 eV higher.", "Direct absorption that is under 1 per μm, but can still matter in a thick piece, begins at the least direct gap of 4.92 eV.", "Up to 12 eV, the mean ε₂, smoothed by 0.1 eV, has 5 peaks, of which the lowest in energy and the most prominent are 4.0 at 6.2 eV, 1.4 at 8.0 eV, 2.4 at 8.9 eV and 3.9 at 11.3 eV.", "The onsets share the error of HSE06's gap. In our tests on crystals other than halides to which it gave 4 to 6 eV, HSE06 missed 14 measured band gaps by 0.4 eV on average, nearly always too narrow, and 28 edges of absorption by as much, either way."]}, "run_times": {"this_property": ["HSE06 single point with band energies, 2 runs (9 atoms, 3×3×3 k-mesh): 7 s (bands at 1 k-point) and 9 s (bands at 3 k-points) on 16 vCPUs.", "r²SCAN+rVV10 single point with independent-particle optics (9 atoms, 54 k-points, 84 bands, k·p interpolation between the k-points): 21 s on 4 vCPUs (Intel Xeon).", "r²SCAN+rVV10 single point with independent-particle optics (9 atoms, 54 k-points, 1 k-point for the optics, 23 empty bands): 14 s on 4 vCPUs (Intel Xeon).", "Together these used 6.6 vCPU-minutes."]}}